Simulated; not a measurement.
{"formula": "Am2Zr7O16", "space_group": "R-3", "property": "band gap", "method": {"name": "HSE06, without phonons or spin–orbit coupling", "program": "our DFT code", "known_error": "We have no test on such magnets, and in our tests on four magnetic dioxides of actinides HSE06 missed the measured gap by 0.3 eV on average."}, "notes": ["The least direct gap is taken within one spin.", "With americium this gap may depend on the code: in our one test, of its diiodide, VASP's was 0.4 eV narrower than our DFT code's.", "Spin–orbit coupling, which is left out, splits the 5f bands of americium, and may change this gap markedly.", "HSE06's band edges were sought on its k-mesh, at points where the ground state's bands lie at or near their edges, and where its own levels pointed to a narrower gap. So a place that symmetry doesn't fix is usually taken from those bands, and is only rough.", "HSE06 with spin–orbit coupling isn't set up here for magnets.", "Coordinates of k are in the reciprocal axes of the conventional cell.", "The remaining notes are on the crystal's structure and ground state.", "Nearly all the compounds of Am from which the hull is built are copies of like elements' compounds, so a missing competing phase is likelier than usual.", "A partly filled 5f shell has several states in r²SCAN, and a calculation can end in one that is up to 0.1 eV per atom above the lowest, with another gap and another ranking of the magnetic orders. In our tests against measurement, r²SCAN bound trivalent americium too weakly, by about 0.8 eV for each Am atom, and tetravalent by 0.4. So it can make americium divalent where it really isn't.", "The ground state's moments on americium are the spins alone, without the orbital moments that spin–orbit coupling brings. In trivalent americium, the usual kind, the orbital moment cancels the spin, so americium may really have no moment.", "r²SCAN puts the filled 5f levels of americium too high and the empty ones too low, so the real gap may be much wider than r²SCAN's, as it was by 1.5 to 2 eV in our tests of three dioxides.", "The ground state's two gaps alone don't show whether spin–orbit coupling has inverted the bands.", "r²SCAN can choose the wrong magnetic order, or give one to a crystal that really has none."], "caution": "The crystal's structure or ground state is in some doubt; see the notes after the results.", "values": {"band_gap_eV": 1.23, "gap_type": "indirect", "valence_top_at": "zone-boundary point k = (0, 0, 1.5)", "conduction_bottom_at": "near k = (0.69, −0.35, 0.11)", "least_direct_gap_eV": 1.27, "least_direct_gap_at": "near k = (0.69, −0.35, 0.11)", "band_gap_with_spin_orbit_eV": null}, "structure": {"cell": {"a": 6.418, "c": 26.828}, "sites": [["Am", "6c", 0, 0, 0.3335], ["Zr", "3a", 0, 0, 0], ["Zr", "18f", 0.0013, 0.3728, 0.8848], ["O", "6c", 0, 0, 0.2366], ["O", "6c", 0, 0, 0.4275], ["O", "18f", 0.0072, 0.2811, 0.9579], ["O", "18f", 0.0139, 0.2904, 0.1367]], "relaxed_in": "r²SCAN", "starting_structure": "a guess, made by putting other elements into another crystal's structure, with its cell estimated from like compounds, by learned potentials and a fit to DFT's volumes"}, "ground_state": {"method": "r²SCAN", "program": "our DFT code", "energy_above_hull_meV_per_atom": 1, "band_gap_eV": 0.28, "band_gap_with_spin_orbit_eV": 0.05, "magnetic_order": "ferromagnetic", "kind_of_order_is_decided_in_this_method": false}, "notes_on_the_results": {"notes": ["Both edges belong to the majority spin.", "The remaining notes are on the crystal's structure and ground state.", "The magnetic order is undecided, since the lowest states are too close to rank with confidence."]}, "run_times": {"this_property": ["Our DFT code, HSE06 single point with band energies (25 atoms, 25 k-points, bands at 4 k-points, spin-polarised): 5.6 min on 16 vCPUs (Intel Xeon).", "Our DFT code, PBEsol+U single point (25 atoms, 16 k-points, spin-polarised): 13 s on 4 vCPUs (Intel Xeon).", "Our DFT code, HSE06 single point (25 atoms, 25 k-points, spin-polarised): 85 s on 16 vCPUs (AMD EPYC).", "Together these used 1.9 vCPU-hours."]}}